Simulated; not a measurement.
{"formula": "Na8Ga2O7", "space_group": "P2_1/c", "property": "point defect", "of": {"defect": "Si on Ga's site", "site": ["Ga", "4e", 0.4068, 0.2026, 0.226]}, "method": {"name": "r²SCAN supercell at one k-point, searched from several starting structures in PBEsol, corrected for its size, and set against HSE06's band edges", "program": "VASP 6.6.1, with our DFT code for the band edges and the permittivity, and pydefect 0.10.1 for the correction"}, "notes": ["Charges from +1 to −1 were calculated, in a supercell of 68 atoms whose images lie 8.6 Å apart. There, at one mean-value k-point, away from Γ, VASP relaxed twelve defect structures with PBEsol, and then, with r²SCAN, the best at each charge that the defect held. A relaxation stops, often at its first step in the second functional, once it is predicted to gain under 4 meV more in the first or 8 meV in the second, and that gain is counted. One that runs out of steps may have up to 50 meV left. The size correction (after Kumagai and Oba) uses a static permittivity of 7.4 to 9.9 by axis. Of two sites it is on the one that is lowest at a charge of +1, by 0.11 eV in PBEsol. Its other charges were started only there, and on another site its levels may differ.", "The remaining notes are on the crystal's structure and ground state.", "The gap in r²SCAN is typically 20 to 30% too narrow, by our tests."], "caution": "Some of these results are doubtful; see the notes after them.", "values": {"host_band_gap_eV": 3.98, "stable_charges": [1, 0], "transition_levels": [{"charges": "+1/0", "above_valence_band_eV": 3.9, "below_conduction_band_eV": 0.08, "kind": "shallow donor"}], "formation_energy_with_fermi_level_at_valence_band_top_eV": {"+1": -2.71, "0": 1.19, "-1": 5.94}, "formation_energy_with_fermi_level_in_mid_gap_eV": -0.72, "growth_for_these_energies": {"favours_the_defect": "most", "chemical_potentials_from_elements_at_0_K_eV": {"Si": -3.79, "Ga": -0.36}, "in_equilibrium_with": ["elemental Na", "solid NaGa (structure by analogy)", "solid Na₄SiO₄ from the Materials Project"]}}, "structure": {"cell": {"a": 8.611, "b": 10.914, "c": 9.969, "beta": 107.69}, "sites": [["Na", "4e", -0.0002, 0.2321, 0.1277], ["Na", "4e", 0.0687, 0.0281, 0.6434], ["Na", "4e", 0.1596, 0.5039, 0.4828], ["Na", "4e", 0.2132, 0.2502, 0.9294], ["Na", "4e", 0.2435, 0.5539, 0.7904], ["Na", "4e", 0.3824, 0.026, 0.5781], ["Na", "4e", 0.3946, 0.7402, 0.4679], ["Na", "4e", 0.4139, 0.0381, 0.8566], ["Ga", "4e", 0.1927, 0.7158, 0.154], ["Ga", "4e", 0.4068, 0.2026, 0.226], ["O", "4e", 0.0446, 0.6526, 0.6073], ["O", "4e", 0.1729, 0.616, 0.9976], ["O", "4e", 0.1784, 0.6184, 0.3013], ["O", "4e", 0.2503, 0.1757, 0.6834], ["O", "4e", 0.3979, 0.1115, 0.379], ["O", "4e", 0.394, 0.1106, 0.0675], ["O", "4e", 0.3971, 0.7021, 0.7175]], "relaxed_in": "r²SCAN", "starting_structure": "a measured one from the Crystallography Open Database"}, "ground_state": {"method": "r²SCAN", "program": "our DFT code", "energy_above_hull_meV_per_atom": 0, "magnetic_order": "none"}, "notes_on_the_results": {"notes": ["Aligned by the mean electrostatic potential, HSE06's valence-band top lies 0.76 eV below r²SCAN's, and its conduction-band bottom 0.22 eV above r²SCAN's, whose gap is 3.00 eV with the supercell's settings. Unless it is said below, a deep level stays put while those edges move, so its depth changes by that edge's shift.", "The level (+1/0) is shallow: no deeper state of its electron was found by a search that began in PBEsol, and a hydrogen-like model with a calculated band mass of 0.39 free-electron masses binds it by roughly 0.075 eV. No negative state was found to be stable in the gap (though the crossing (+1/−1) lies only 0.35 eV inside the conduction band).", "At a charge of +1, it has 4 O at 1.64 to 1.69 Å, where Ga had 4 O at 1.84 to 1.92 Å.", "At a charge of −1 it or the atoms near it can rearrange, but the best such structure that was found misses being stable by 0.77 eV where it comes nearest: it has 4 O at 1.65 Å, where Ga had 4 O at 1.84 to 1.92 Å, and one Ga atom has moved 0.9 Å away from the defect's site.", "At a charge of −1 the extra electrons spread widely from each of the search's usual starting structures that settled in PBEsol, whose conduction band lies too low. So four distorted starting structures were relaxed again at a k-point where that band lies 1.05 eV higher. The lowest structure that kept those electrons localised was relaxed in r²SCAN at the usual k-point, and kept them there too.", "O₂ is taken as no richer than at 1000 K and 1 bar, and all else is at 0 K. With the Fermi level less than 2.71 eV above the valence-band top its energy is below zero, so it would form until it had pushed the Fermi level back.", "Only the nearest neighbours are listed, so longer bonds may be left out. HSE06 often makes so wide a gap too narrow, by a few tenths of an eV or, in the widest, by over 2 eV, so levels may lie further from one edge or both than is given, and one just inside the true gap may be missed. The edges' error also passes into the formation energies of charged states, and of those with a shallow or localised carrier."], "on_the_method": {"known_error": "Twenty donors' levels were 0.15 eV from measured ones on average, but the seven deeper than 0.1 eV were 0.4 off and the worst 1.4; formation energies were 0.5 eV off for Schottky and Frenkel pairs, nearly all in halides, and a like calculation of neutral oxygen vacancies was 0.8 eV off."}}, "run_times": {"this_property": ["Our DFT code, r²SCAN single point (68 atoms, 12 k-points): 8 s on 16 vCPUs (AMD EPYC).", "Our DFT code, HSE06 single point with band energies (68 atoms, 12 k-points, bands at 1 k-point): 4.1 min on 32 vCPUs (AMD EPYC).", "Our DFT code, r²SCAN single point with band energies (68 atoms, 24 k-points, bands at 4 k-points): 17 s on 16 vCPUs (AMD EPYC).", "Our DFT code, r²SCAN DFPT Γ-point phonons, permittivity and Born charges with their ground state (68 atoms, 12 k-points, further k-points of its own for the field's response): 6.3 min on 16 vCPUs (AMD EPYC).", "pydefect, finite-size charge corrections, 12 runs: 1 to 3 s each on 4 vCPUs, summing to 21 s.", "Its runs, timed or not, include those on the perfect crystal, and any on an element, but not those behind its hull of competing phases."]}}